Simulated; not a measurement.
{"formula": "NaLiPaTe3", "space_group": "Cmcm", "property": "relaxed structure and formation energy", "method": {"name": "r²SCAN+rVV10", "program": "dft", "known_error": "On compounds of Pa to Cm in our tests, with or without rVV10, it missed over 50 measured formation enthalpies by 0.07 to 0.08 eV per atom and 147 volumes by 2.2% on average. Its competing phases and elements may have used any of our builds. Put on one zero, their energies agreed within 0.13 meV per atom in nine of ten, but about one magnetic run in fifty ended in another state."}, "notes": ["A learned potential took the relaxation's first steps, and DFT finished it. No distortion of lower symmetry was looked for, except any that an order of spins or orbitals brings, so the crystal may be unstable against one.", "The values with spin–orbit coupling rest on a further run, with no atom moved and the spins started along c. All the others leave it out. With Pa to Cm we haven't tested the coupling's effect on the formation energy against measurement, and it can differ much between functionals and between programs.", "The hull is built from a list of measured and predicted phases of these elements, in the same method. Most of those were relaxed by a learned potential and then loosely by DFT, which in a few left the potential's cell as it was.", "In our tests the cohesive energies of Th to Cm missed by up to 1 eV per atom.", "A label such as Te1 counts that element's sites, in the structure's order.", "The formation energy is relative to bcc Na, bcc Li, tetragonal Pa and trigonal Te.", "Our list of phases has no other structure of this formula, so none was compared.", "Few compounds of Pa have been made, so a missing competing phase is likelier than usual.", "A partly filled 5f shell has several states in r²SCAN, and a calculation can end in one that is up to 0.1 eV per atom above the lowest, with another gap and another ranking of the magnetic orders.", "The moments on protactinium are the spins alone, without the orbital moment, which opposes the spin and is usually as large or larger. The real moments on protactinium, and their order, may be quite different, or they may vanish.", "Protactinium has no stable isotope, so this crystal is radioactive.", "Its gap is called direct or indirect in the zone of the magnetic cell, which is twice as large as the crystal's primitive cell and folds its bands.", "With moments on an open 5f shell, the gap in r²SCAN+rVV10 was typically one to two thirds of HSE06's in our tests, both without spin–orbit coupling, which may narrow them.", "With spin–orbit coupling a gap in r²SCAN+rVV10 is usually too narrow, so it needn't be nearer the real one than the gap without.", "r²SCAN+rVV10 can choose the wrong magnetic order, or give one to a crystal that really has none."], "caution": "Some of these results are doubtful; see the notes after them.", "structure": {"cell": {"a": 4.453, "b": 14.278, "c": 11.619}, "sites": [["Na", "4c", 0, 0.2462, 0.25], ["Li", "4c", 0, 0.5225, 0.25], ["Pa", "4a", 0, 0, 0], ["Te", "4c", 0, 0.9146, 0.25], ["Te", "8f", 0, 0.3609, 0.5659]], "relaxed_in": "r²SCAN+rVV10", "before_relaxation": {"source": "a calculated one from the Open Quantum Materials Database", "space_group": "Cmcm", "cell": {"a": 4.431, "b": 14.397, "c": 11.608}, "sites": [["Na", "4c", 0, 0.2445, 0.25], ["Li", "4c", 0, 0.523, 0.25], ["Pa", "4a", 0, 0, 0], ["Te", "4c", 0, 0.9149, 0.25], ["Te", "8f", 0, 0.3615, 0.5648]]}}, "values": {"formation_energy_eV_per_atom": -1.096, "energy_above_hull_meV_per_atom": 42, "cohesive_energy_eV_per_atom": 3.95, "band_gap_eV": 0.82, "gap_is_direct": false, "least_direct_gap_eV": 0.83, "density_g_per_cm3": 5.79, "volume_Å3_per_atom": 30.78, "magnetic_order": "antiferromagnetic", "kind_of_order_is_decided_in_this_method": true, "net_moment_μB_per_formula_unit": 0.0, "formation_energy_with_spin_orbit_eV_per_atom": -1.091, "band_gap_with_spin_orbit_eV": 0.66, "dimensions_of_bonding": 3, "is_polar": false, "nearest_neighbours_Å": {"Li–Te": 2.71, "Pa–Te": 3.08, "Na–Te": 3.28}, "neighbours": {"Na": "6 Te (2 at 3.28 and 4 at 3.45 Å) [NaTe₆ trigonal prism; 2 more Te at 4.02 Å]", "Li": "4 Te at 2.71 Å [LiTe₄ tetrahedron, angles 104 to 111°]", "Pa": "6 Te (4 at 3.08 and 2 at 3.15 Å) [PaTe₆ octahedron]", "Te1": "2 Li at 2.71 Å (111° apart), 2 Pa at 3.15 Å and 2 Na at 3.28 Å", "Te2": "1 Li at 2.71 Å, 2 Pa at 3.08 Å and 2 Na at 3.45 Å"}, "shortest_distances_of_other_pairs_Å": {"Li–Pa": 3.67, "Na–Li": 3.89}, "lowest_mixture_of_other_formulas": [{"formula": "Na2PaTe3", "space_group": "C2/m", "share_of_atoms": 0.5, "formation_energy_eV_per_atom": -1.164, "structure_is_from": "Alexandria"}, {"formula": "Li2Te", "space_group": "Fm-3m", "share_of_atoms": 0.25, "formation_energy_eV_per_atom": -1.178, "structure_is_from": "the Materials Project"}, {"formula": "PaTe2", "space_group": "Immm", "share_of_atoms": 0.25, "formation_energy_eV_per_atom": -1.044, "structure_is_by_analogy": true}], "energy_above_that_mixture_meV_per_atom": 42}, "notes_on_the_results": {"notes": ["Through its 6 Te, Na shares faces with 2 Na, edges with 3 Li and 2 Pa, and corners with 2 Li and 8 Pa. Through its 4 Te, Li shares edges with 3 Na and 4 Pa, and corners with 2 Na and 2 Li (Li–Te–Li 111°). Through its 6 Te, Pa shares edges with 2 Na, 4 Li and 2 Pa, and corners with 8 Na and 2 Pa (Pa–Te–Pa 134°).", "Spin–orbit coupling changes the gap by at most a third, and on average narrows the direct gaps by under a third of the least one, so the bands are taken not to be inverted by it. Its band edges weren't searched for again with spin–orbit coupling, so its gap with that may be too wide."]}, "run_times": {"relaxation_and_ground_state": ["The learned potential PET-MAD, first guess at the structure, which DFT may not use (12 atoms): 12 s on 4 vCPUs (AMD EPYC).", "r²SCAN+rVV10 single point, 2 runs (12 atoms): 24 s (96 k-points, light settings) and 51 s (24 k-points, spin-polarised) on 4 vCPUs (Intel Xeon).", "r²SCAN+rVV10 single point, 4 runs (24 atoms, spin-polarised): from 21 s (60 k-points) to 50 s (48 k-points, light settings) on 16 vCPUs, summing to 2.3 min.", "r²SCAN+rVV10 relaxation, 2 runs (12 atoms, spin-polarised): 5.0 min (120 k-points, 6 steps) and 6.2 min (288 k-points, 5 steps) on 16 vCPUs (Intel Xeon).", "r²SCAN+rVV10 single point, 7 runs (spin-polarised): from 38 s to 2.2 min (both of those: 24 atoms, 48 k-points, light settings) on 16 vCPUs, summing to 8.2 min.", "r²SCAN+rVV10 relaxation (24 atoms, 36 k-points, spin-polarised, 5 steps): 50 s on 16 vCPUs (Intel Xeon).", "r²SCAN+rVV10 single point with band energies, 4 runs (24 atoms, spin-polarised): from 49 s (60 k-points, bands at 25 k-points) to 2.7 min (60 k-points, bands at 77 k-points) on 16 vCPUs (Intel Xeon), summing to 5.5 min.", "r²SCAN+rVV10+SOC single point with band energies (24 atoms, 20 k-points, bands at 15 k-points): 2.3 min on 16 vCPUs (Intel Xeon).", "Together these used 8.2 vCPU-hours."]}}